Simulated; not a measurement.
{"formula": "Ti4CuZnN2", "space_group": "P-6m2", "property": "relaxed structure and formation energy", "method": {"name": "r²SCAN", "program": "dft", "known_error": "On compounds other than oxides and halides in our tests, it missed measured formation enthalpies by 0.06 eV per atom and volumes by 1.6% on average. Its competing phases and elements may have used any of our builds. Put on one zero, their energies agreed within 0.13 meV per atom in nine of ten, but about one magnetic run in fifty ended in another state."}, "notes": ["A learned potential took the relaxation's first steps, and DFT finished it. No distortion of lower symmetry was looked for, except any that an order of spins or orbitals brings, so the crystal may be unstable against one.", "The hull is built from a list of measured and predicted phases of these elements, in the same method. Most of those were relaxed by a learned potential and then loosely by DFT, which in a few left the potential's cell as it was.", "In our tests the cohesive energies of 22 transition metals missed by 0.4 eV per atom on average, and a compound carries its elements' errors in proportion.", "The states at the Fermi level are averaged over about 0.1 eV.", "A label such as Ti1 counts that element's sites, in the structure's order.", "Our list of phases has no other structure of this formula, so none was compared."], "structure": {"cell": {"a": 2.981, "c": 13.209}, "sites": [["Ti", "2g", 0, 0, 0.3325], ["Ti", "2h", "1/3", "2/3", 0.1591], ["Cu", "1a", 0, 0, 0], ["Zn", "1d", "1/3", "2/3", 0.5], ["N", "2i", "2/3", "1/3", 0.2466]], "relaxed_in": "r²SCAN", "before_relaxation": {"source": "a calculated one from the Open Quantum Materials Database", "space_group": "P-6m2", "cell": {"a": 2.989, "c": 13.266}, "sites": [["Ti", "2g", 0, 0, 0.3334], ["Ti", "2h", "1/3", "2/3", 0.1591], ["Cu", "1a", 0, 0, 0], ["Zn", "1d", "1/3", "2/3", 0.5], ["N", "2i", "2/3", "1/3", 0.2469]]}}, "values": {"formation_energy_eV_per_atom": -1.059, "energy_above_hull_meV_per_atom": 79, "cohesive_energy_eV_per_atom": 5.27, "band_gap_eV": 0.0, "states_at_fermi_level_per_eV_per_atom": 0.49, "unenhanced_sommerfeld_coefficient_mJ_per_K2_per_mol_of_atoms": 1.15, "density_g_per_cm3": 5.69, "volume_Å3_per_atom": 12.7, "magnetic_order": "none", "dimensions_of_bonding": 3, "is_polar": false, "nearest_neighbours_Å": {"Ti–N": 2.06, "Ti–Cu": 2.72, "Ti–Zn": 2.8}, "neighbours": {"Ti1": "3 N at 2.06 Å, 3 Zn at 2.80 Å and 9 Ti (3 at 2.86 and 6 at 2.98 Å)", "Ti2": "3 N at 2.07 Å, 3 Cu at 2.72 Å and 9 Ti (3 at 2.86 and 6 at 2.98 Å)", "Cu": "6 Ti at 2.72 Å and 6 Cu at 2.98 Å [anticuboctahedron]", "Zn": "6 Ti at 2.80 Å and 6 Zn at 2.98 Å [anticuboctahedron]", "N": "6 Ti (3 at 2.06 and 3 at 2.07 Å) [NTi₆ octahedron]"}, "lowest_mixture_of_other_formulas": [{"formula": "Ti2N", "space_group": "P4_2/mnm", "share_of_atoms": 0.328, "formation_energy_eV_per_atom": -1.458, "structure_is_from": "the Materials Project"}, {"formula": "TiCu2Zn", "space_group": "Fm-3m", "share_of_atoms": 0.25, "formation_energy_eV_per_atom": -0.19, "structure_is_from": "the Materials Project"}, {"formula": "Ti2ZnN", "space_group": "Cmcm", "share_of_atoms": 0.25, "formation_energy_eV_per_atom": -1.177, "structure_is_from": "the Materials Project"}, {"formula": "Ti6N5", "space_group": "C2/m", "share_of_atoms": 0.172, "formation_energy_eV_per_atom": -1.854, "structure_is_from": "Alexandria"}], "energy_above_that_mixture_meV_per_atom": 79}, "notes_on_the_results": {"notes": ["Through its 3 N, each Ti shares edges with 3 Ti, and corners with 9 Ti (Ti–N–Ti 92 to 180°). That count leaves out Cu and Zn.", "The formation energy is relative to ω-Ti (lower in r²SCAN than its usual form), fcc Cu, hcp Zn and N₂ molecules.", "No lower state came from starting with parallel or opposed spins. The first, coarse run had moments, which died in the relaxation."]}, "run_times": {"relaxation_and_ground_state": ["The learned potential PET-MAD, first guess at the structure, which DFT may not use (8 atoms): 17 s on 4 vCPUs (AMD EPYC).", "r²SCAN single point, 9 runs: from 5 s (8 atoms, 432 k-points, light settings) to 28 s (16 atoms, 288 k-points, spin-polarised, light settings) on 4 vCPUs (AMD EPYC), summing to 1.7 min.", "r²SCAN single point, 2 runs (16 atoms, 288 k-points, spin-polarised, light settings): 18 to 21 s each on 16 vCPUs (AMD EPYC).", "r²SCAN relaxation, 2 runs (8 atoms, 441 k-points, spin-polarised, 6 steps): 12 s each on 16 vCPUs (AMD EPYC).", "r²SCAN single point with band energies (8 atoms, 507 k-points, bands at 174 k-points): 18 s on 4 vCPUs (AMD EPYC).", "Together these used 26 vCPU-minutes."]}}